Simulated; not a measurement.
{"material": "amorphous Zn₀.₆Ho₀.₄O₁.₂ on monolayer MoSe₂", "family": "amorphous insulators on monolayer channels", "design": {"channel": "MoSe2", "host": "Zn", "guest": "Ho", "share": 0.4, "nitrogen": 0}, "what": "one periodic stack of amorphous Zn₀.₆Ho₀.₄O₁.₂ and monolayer MoSe₂, with two interfaces", "formula": "Ho26Mo12Zn39H8O82Se24", "method": "A stack is periodic, with one perfect trigonal prismatic sheet of 12 formula units between the two faces of a film of the insulator. The film was melted and quenched alone by the learned potential PET-MAD, with every mass set to 25 u, and four hydrogens on each face, which extra anions balance (two H₂O in an oxide). Restraints kept it within 21 Å, the anions apart, and each hydrogen on an anion near its face. That potential, with D3's dispersion, laid the sheet on the film and set the stack's height. Then r²SCAN+rVV10 relaxed its atoms for up to about eight steps at Γ, and r²SCAN at one other k-point lined up the sheet and the film's middle by the potentials at their atoms. The insulator's edges are medians over 6 cells of the glass alone, which PET-MAD quenched and r²SCAN relaxed. They are from PBE0 with 1/ε∞ of exact exchange, in one snapshot of PET-MAD's zero-point and 300 K vibrations. The sheet is cut from the 2H crystal, as r²SCAN+rVV10 relaxes that. Its edges are the free sheet's in HSE06, each moved as spin–orbit coupling moves r²SCAN's. The code is our DFT code, but for the crystal, the spin–orbit shifts and the glass's ε∞, which are VASP's.", "check_against_measurements": {"summary": "This method failed its check, against 20 barriers for holes by photoemission on MoS₂ and WS₂ of one or more layers. A change of insulator was 1.31 eV off (root mean square), where 0.5 was allowed and predicting no change gives 1.28. The values were 1.0 eV off, and the worst, one each of TiO₂ and ZnO, 2.5 eV. Three changes of channel on silica were 0.95 eV off, against 0.57. Six conduction edges by internal photoemission were from 0.4 eV too low to 1.4 eV too high. These figures are from before hydrogen was tethered to the anions in the melt. The channel's gap, which the barrier for electrons subtracts, is unchecked, as are the density, the permittivity and the bonds.", "properties": {}}, "known_limit": "Where our DFT code holds a lanthanide's 4f shell in the core, it uses pslibrary's PAW files with an added f projector. That projector was set by agreement with VASP, so a repeat in VASP isn't wholly independent.", "caveats": ["The barriers rest on the dipoles of the film's faces, which the potential and the assumed amount of hydrogen set, and the standard errors leave that out. The potential feels no long-range field, and nothing keeps a film unpolarised. So a stack's barriers are for the film's middle, between faces whose own can differ by 2 eV. An insulator that is grown on a sheet may meet it quite differently, and its screening of the sheet's gap isn't included.", "A stack has a gap if r²SCAN gives it over 0.3 eV at its one k-point. The others are averaged in, and the mean is unsound if they are the majority.", "The learned potential treated Ho as Y. DFT has Ho with its 4f shell in the core, so the edges leave out any 4f levels.", "By our own rule, a cell is partly crystallised if its cations' strongest Bragg peak is over half a perfect crystal's. Glassy ones have 0.15 to 0.4 of it, and some lie between.", "The hybrid's gaps of these glasses can miss those of real films by about 2 eV either way. Silica's is 9.9 eV against a measured 8.9 (Afanas'ev and Stesmans, 2000).", "The quick quench leaves defects in some films, such as molecules of water, or silicon with under four anions."], "this_stack": {"electron_barrier_ev": 1.334, "hole_barrier_ev": 1.015, "r2scan_gap_at_one_k_point_ev": 1.726}, "mean_of_all_stacks": {"electron_barrier_ev": 1.346, "hole_barrier_ev": 1.004, "percent_with_a_gap": 100.0}, "partly_crystallised": false, "strongest_bragg_peak_of_the_cations": 0.215, "closest_pair_across_without_hydrogen": {"atoms": "Se–Zn", "angstrom": 2.87}, "hydrogens_on_no_anion": 0, "oxygens_with_two_or_more_hydrogens": 0, "quench_ps": 16.2, "structure_from_learned_potential": {"lattice_angstrom": [[11.46, 0.0, 0.0], [-5.73, 9.924, 0.0], [0.0, 0.0, 25.895]], "sites_fractional": [["Mo", 0.1499, 0.6907, 0.068], ["Se", 0.8183, 0.3586, 0.0054], ["Se", 0.8158, 0.357, 0.132], ["Mo", 0.3162, 0.0225, 0.0682], ["Se", 0.9827, 0.6905, 0.0042], ["Se", 0.9834, 0.6891, 0.1325], ["Mo", 0.1496, 0.1913, 0.0685], ["Se", 0.8175, 0.8578, 0.0046], ["Se", 0.8144, 0.855, 0.1329], ["Mo", 0.317, 0.524, 0.0674], ["Se", 0.9824, 0.1896, 0.0047], ["Se", 0.9849, 0.1931, 0.1329], ["Mo", 0.4832, 0.8564, 0.0682], ["Se", 0.1498, 0.5241, 0.0036], ["Se", 0.1518, 0.5255, 0.1319], ["Mo", 0.4823, 0.3562, 0.0662], ["Se", 0.1466, 0.0214, 0.0065], ["Se", 0.1492, 0.0242, 0.1317], ["Mo", 0.6496, 0.6901, 0.0678], ["Se", 0.3146, 0.3556, 0.003], ["Se", 0.3185, 0.3585, 0.1309], ["Mo", 0.8167, 0.0232, 0.0693], ["Se", 0.4836, 0.6905, 0.0035], ["Se", 0.483, 0.6896, 0.1319], ["Mo", 0.6494, 0.1887, 0.068], ["Se", 0.3162, 0.8565, 0.004], ["Se", 0.3168, 0.857, 0.1319], ["Mo", 0.8162, 0.5246, 0.0683], ["Se", 0.4827, 0.1875, 0.0032], ["Se", 0.4827, 0.1912, 0.1308], ["Mo", 0.9808, 0.8546, 0.0692], ["Se", 0.6512, 0.5243, 0.0032], ["Se", 0.646, 0.5215, 0.1302], ["Mo", 0.9849, 0.358, 0.0687], ["Se", 0.6506, 0.0217, 0.0048], ["Se", 0.6488, 0.0232, 0.1324], ["O", 0.5159, 0.3154, 0.399], ["O", 0.5854, 0.9774, 0.7519], ["Ho", 0.1975, 0.6311, 0.8345], ["O", 0.5049, 0.3532, 0.5103], ["Zn", 0.4662, 0.4728, 0.806], ["O", 0.2097, 0.058, 0.8927], ["O", 0.0552, 0.1921, 0.746], ["O", 0.9604, 0.5912, 0.5642], ["Zn", 0.6401, 0.7623, 0.2827], ["O", 0.7525, 0.3828, 0.4645], ["O", 0.8533, 0.6819, 0.6963], ["Ho", 0.2478, 0.8909, 0.3269], ["Ho", 0.025, 0.7983, 0.4316], ["O", 0.3211, 0.6643, 0.3553], ["O", 0.042, 0.8931, 0.5068], ["Zn", 0.3488, 0.1474, 0.8392], ["O", 0.3259, 0.1122, 0.3265], ["Zn", 0.5497, 0.5002, 0.5566], ["O", 0.2298, 0.4462, 0.2462], ["O", 0.4255, 0.1226, 0.6831], ["O", 0.5301, 0.6882, 0.6978], ["O", 0.6722, 0.9261, 0.2502], ["O", 0.9337, 0.1201, 0.3464], ["O", 0.3136, 0.7852, 0.2615], ["Zn", 0.2508, 0.9903, 0.652], ["Zn", 0.2664, 0.5759, 0.5125], ["Zn", 0.6965, 0.9878, 0.5877], ["O", 0.0826, 0.4178, 0.8536], ["O", 0.3491, 0.3177, 0.8514], ["O", 0.6135, 0.3215, 0.6104], ["Ho", 0.5525, 0.199, 0.3412], ["Zn", 0.8896, 0.289, 0.6234], ["O", 0.1223, 0.0434, 0.6771], ["O", 0.0434, 0.1114, 0.2568], ["O", 0.9651, 0.4908, 0.6642], ["O", 0.3991, 0.078, 0.4913], ["O", 0.0361, 0.2547, 0.6291], ["O", 0.4064, 0.5461, 0.5432], ["O", 0.252, 0.3602, 0.3555], ["O", 0.6787, 0.4173, 0.7134], ["Ho", 0.4785, 0.3461, 0.673], ["Ho", 0.165, 0.5601, 0.2933], ["Ho", 0.1872, 0.3598, 0.7991], ["Ho", 0.8588, 0.4596, 0.3815], ["Ho", 0.8182, 0.0766, 0.728], ["Zn", 0.8482, 0.0023, 0.2849], ["Zn", 0.0932, 0.5633, 0.6008], ["O", 0.7508, 0.2213, 0.3686], ["O", 0.0091, 0.6323, 0.3087], ["O", 0.5609, 0.9136, 0.4441], ["Ho", 0.7664, 0.0517, 0.4061], ["O", 0.2319, 0.9181, 0.5842], ["O", 0.9356, 0.7998, 0.8182], ["O", 0.7159, 0.3997, 0.3113], ["O", 0.8022, 0.9963, 0.6494], ["Zn", 0.3436, 0.1221, 0.2488], ["O", 0.1886, 0.4776, 0.7321], ["Zn", 0.1874, 0.6427, 0.4126], ["Ho", 0.632, 0.4904, 0.4487], ["Ho", 0.013, 0.8663, 0.735], ["Zn", 0.4896, 0.828, 0.3736], ["O", 0.1093, 0.7342, 0.872], ["Zn", 0.7801, 0.8205, 0.8155], ["Zn", 0.9025, 0.2637, 0.3215], ["O", 0.186, 0.1365, 0.4319], ["Ho", 0.7277, 0.7773, 0.6605], ["O", 0.523, 0.1184, 0.2517], ["O", 0.0224, 0.581, 0.7755], ["O", 0.5412, 0.6253, 0.4273], ["O", 0.7559, 0.2038, 0.8974], ["Zn", 0.5959, 0.1568, 0.6483], ["Zn", 0.032, 0.9388, 0.2409], ["O", 0.779, 0.5544, 0.2272], ["Ho", 0.8006, 0.5317, 0.6292], ["Zn", 0.3725, 0.8619, 0.5825], ["Ho", 0.6435, 0.061, 0.8335], ["O", 0.8147, 0.6473, 0.3909], ["Ho", 0.512, 0.7518, 0.7735], ["O", 0.1872, 0.8477, 0.7042], ["O", 0.6708, 0.8613, 0.3526], ["O", 0.4694, 0.086, 0.8248], ["O", 0.6641, 0.8829, 0.8358], ["Ho", 0.0136, 0.0893, 0.4827], ["O", 0.3168, 0.386, 0.6397], ["O", 0.8203, 0.2201, 0.7912], ["O", 0.237, 0.8375, 0.4145], ["O", 0.3634, 0.7714, 0.5169], ["Zn", 0.1143, 0.898, 0.8533], ["Zn", 0.8976, 0.3339, 0.855], ["Zn", 0.0697, 0.2809, 0.2337], ["O", 0.8004, 0.4445, 0.8311], ["O", 0.4725, 0.9729, 0.3395], ["Zn", 0.0432, 0.7837, 0.5684], ["O", 0.3663, 0.3339, 0.7491], ["Ho", 0.5543, 0.7475, 0.5016], ["O", 0.0638, 0.8995, 0.3553], ["O", 0.5512, 0.0323, 0.5875], ["Ho", 0.4181, 0.613, 0.6268], ["Zn", 0.2084, 0.1558, 0.7381], ["O", 0.9543, 0.235, 0.4532], ["Zn", 0.1021, 0.3468, 0.4055], ["Ho", 0.163, 0.6468, 0.7083], ["O", 0.5396, 0.5781, 0.2973], ["Zn", 0.94, 0.6345, 0.8325], ["Zn", 0.7247, 0.7611, 0.3975], ["O", 0.3616, 0.5687, 0.8205], ["O", 0.8524, 0.9193, 0.4386], ["O", 0.3217, 0.7658, 0.7719], ["Zn", 0.8361, 0.8208, 0.5352], ["O", 0.2074, 0.0191, 0.7854], ["O", 0.9545, 0.3622, 0.2568], ["Zn", 0.2392, 0.0457, 0.5301], ["Zn", 0.3733, 0.5337, 0.3914], ["O", 0.6378, 0.6244, 0.798], ["Ho", 0.9985, 0.0507, 0.6128], ["Zn", 0.7181, 0.5811, 0.7464], ["Zn", 0.1544, 0.3365, 0.6861], ["Zn", 0.3895, 0.912, 0.4644], ["Ho", 0.8429, 0.3886, 0.7409], ["Ho", 0.1453, 0.1275, 0.3486], ["O", 0.0102, 0.5939, 0.4415], ["O", 0.1599, 0.159, 0.5509], ["Zn", 0.9161, 0.7364, 0.3205], ["O", 0.6952, 0.6541, 0.5116], ["Zn", 0.3749, 0.2096, 0.4461], ["Ho", 0.3844, 0.978, 0.7514], ["Ho", 0.9416, 0.4135, 0.5006], ["O", 0.2715, 0.6889, 0.629], ["Zn", 0.8735, 0.4753, 0.2608], ["O", 0.0335, 0.435, 0.3598], ["Zn", 0.356, 0.4307, 0.289], ["O", 0.8543, 0.8207, 0.2712], ["O", 0.5946, 0.7875, 0.5878], ["O", 0.9043, 0.8123, 0.6051], ["Zn", 0.522, 0.9427, 0.2692], ["O", 0.8499, 0.9999, 0.5436], ["O", 0.6105, 0.5528, 0.6273], ["O", 0.1962, 0.9427, 0.2438], ["O", 0.8206, 0.8848, 0.7394], ["Ho", 0.6029, 0.2326, 0.533], ["O", 0.4281, 0.3209, 0.2485], ["O", 0.2292, 0.5108, 0.4438], ["Zn", 0.2039, 0.339, 0.5763], ["Zn", 0.6317, 0.4882, 0.2791], ["O", 0.8085, 0.2789, 0.5585], ["O", 0.7685, 0.2181, 0.6827], ["O", 0.1179, 0.4459, 0.5529], ["H", 0.4283, 0.3524, 0.2137], ["H", 0.2792, 0.8119, 0.2323], ["H", 0.5828, 0.1707, 0.2241], ["H", 0.8219, 0.6515, 0.2243], ["H", 0.761, 0.2197, 0.9338], ["H", 0.3465, 0.3313, 0.888], ["H", 0.2367, 0.0389, 0.9254], ["H", 0.7192, 0.4117, 0.8512]]}, "structure_after_r2scan": {"lattice_angstrom": [[11.46, 0.0, 0.0], [-5.73, 9.924, 0.0], [0.0, 0.0, 25.895]], "sites_fractional": [["Mo", 0.0854, 0.682, 0.067], ["Se", 0.7514, 0.3492, 0.0052], ["Se", 0.7521, 0.3495, 0.133], ["Mo", 0.2507, 0.014, 0.0676], ["Se", 0.9174, 0.6815, 0.0032], ["Se", 0.9204, 0.6834, 0.1314], ["Mo", 0.0844, 0.1816, 0.0684], ["Se", 0.7504, 0.8489, 0.0038], ["Se", 0.752, 0.8484, 0.133], ["Mo", 0.2517, 0.5154, 0.0682], ["Se", 0.9185, 0.1817, 0.0044], ["Se", 0.9186, 0.183, 0.1329], ["Mo", 0.4183, 0.8482, 0.0682], ["Se", 0.0849, 0.5142, 0.0035], ["Se", 0.0857, 0.5169, 0.1324], ["Mo", 0.418, 0.3486, 0.0683], ["Se", 0.0835, 0.0152, 0.0037], ["Se", 0.0841, 0.0136, 0.1316], ["Mo", 0.5846, 0.6823, 0.0684], ["Se", 0.2514, 0.3481, 0.004], ["Se", 0.2509, 0.3483, 0.1324], ["Mo", 0.7518, 0.015, 0.0688], ["Se", 0.4182, 0.6816, 0.004], ["Se", 0.4177, 0.6816, 0.133], ["Mo", 0.5851, 0.1811, 0.0689], ["Se", 0.2525, 0.8483, 0.0032], ["Se", 0.2508, 0.8478, 0.1318], ["Mo", 0.7514, 0.516, 0.0685], ["Se", 0.4198, 0.1825, 0.0044], ["Se", 0.4162, 0.1797, 0.1321], ["Mo", 0.9172, 0.8481, 0.0676], ["Se", 0.5847, 0.5157, 0.0042], ["Se", 0.585, 0.5159, 0.1326], ["Mo", 0.9189, 0.349, 0.0685], ["Se", 0.5854, 0.015, 0.0044], ["Se", 0.5847, 0.0136, 0.133], ["O", 0.5336, 0.3204, 0.4004], ["O", 0.6026, 0.9754, 0.7513], ["Ho", 0.2093, 0.6234, 0.8281], ["O", 0.5263, 0.3578, 0.51], ["Zn", 0.479, 0.4693, 0.8031], ["O", 0.2395, 0.043, 0.8973], ["O", 0.0711, 0.1878, 0.7465], ["O", 0.9754, 0.5898, 0.5639], ["Zn", 0.649, 0.7649, 0.2846], ["O", 0.7708, 0.3881, 0.4644], ["O", 0.87, 0.679, 0.6954], ["Ho", 0.2626, 0.9022, 0.3295], ["Ho", 0.0397, 0.7991, 0.4327], ["O", 0.3366, 0.6714, 0.3546], ["O", 0.0566, 0.8938, 0.5071], ["Zn", 0.3658, 0.1411, 0.8396], ["O", 0.3401, 0.1203, 0.3292], ["Zn", 0.5697, 0.5043, 0.5566], ["O", 0.2355, 0.456, 0.2489], ["O", 0.4427, 0.1223, 0.683], ["O", 0.5476, 0.692, 0.697], ["O", 0.6697, 0.9224, 0.2494], ["O", 0.9535, 0.1257, 0.3418], ["O", 0.3158, 0.7961, 0.2624], ["Zn", 0.2676, 0.9882, 0.6515], ["Zn", 0.2844, 0.5746, 0.5128], ["Zn", 0.7135, 0.9868, 0.5882], ["O", 0.0962, 0.4136, 0.8518], ["O", 0.3615, 0.3099, 0.8501], ["O", 0.6304, 0.322, 0.61], ["Ho", 0.5691, 0.2045, 0.3435], ["Zn", 0.9065, 0.2862, 0.6222], ["O", 0.1354, 0.0363, 0.6778], ["O", 0.0155, 0.11, 0.2383], ["O", 0.9824, 0.4906, 0.6631], ["O", 0.4191, 0.0817, 0.4932], ["O", 0.053, 0.2523, 0.6306], ["O", 0.4288, 0.5527, 0.5425], ["O", 0.2675, 0.3618, 0.3581], ["O", 0.698, 0.4142, 0.712], ["Ho", 0.4969, 0.3457, 0.6724], ["Ho", 0.1739, 0.5728, 0.2952], ["Ho", 0.2001, 0.353, 0.7995], ["Ho", 0.875, 0.4649, 0.3822], ["Ho", 0.8359, 0.0736, 0.7275], ["Zn", 0.8503, 0.0084, 0.2812], ["Zn", 0.1087, 0.5602, 0.5999], ["O", 0.7674, 0.2264, 0.369], ["O", 0.0176, 0.6383, 0.3104], ["O", 0.584, 0.9207, 0.4441], ["Ho", 0.7889, 0.0581, 0.4044], ["O", 0.2482, 0.9156, 0.5837], ["O", 0.955, 0.7994, 0.818], ["O", 0.7257, 0.4048, 0.3143], ["O", 0.8198, 0.9935, 0.6497], ["Zn", 0.3556, 0.1332, 0.2514], ["O", 0.1887, 0.4697, 0.7356], ["Zn", 0.2079, 0.6522, 0.4144], ["Ho", 0.6521, 0.4974, 0.4486], ["Ho", 0.03, 0.8598, 0.7346], ["Zn", 0.5066, 0.8358, 0.3738], ["O", 0.1275, 0.7266, 0.87], ["Zn", 0.7977, 0.8185, 0.8139], ["Zn", 0.9186, 0.2707, 0.321], ["O", 0.207, 0.1419, 0.4366], ["Ho", 0.7462, 0.7756, 0.6611], ["O", 0.5325, 0.1275, 0.2531], ["O", 0.0388, 0.5856, 0.7717], ["O", 0.5611, 0.6322, 0.4277], ["O", 0.7681, 0.2019, 0.8968], ["Zn", 0.6143, 0.1578, 0.6481], ["Zn", 0.0395, 0.9544, 0.2398], ["O", 0.7767, 0.5595, 0.229], ["Ho", 0.8172, 0.5296, 0.6293], ["Zn", 0.3908, 0.8633, 0.5809], ["Ho", 0.6622, 0.0599, 0.8311], ["O", 0.832, 0.6528, 0.3927], ["Ho", 0.5291, 0.7506, 0.7728], ["O", 0.2047, 0.8447, 0.7036], ["O", 0.6886, 0.8694, 0.3526], ["O", 0.4874, 0.0814, 0.8231], ["O", 0.681, 0.8817, 0.834], ["Ho", 0.0284, 0.093, 0.4848], ["O", 0.3354, 0.3895, 0.64], ["O", 0.8374, 0.2177, 0.7898], ["O", 0.2531, 0.8446, 0.4151], ["O", 0.3834, 0.7725, 0.5156], ["Zn", 0.135, 0.8932, 0.8521], ["Zn", 0.9112, 0.3299, 0.8539], ["Zn", 0.076, 0.2937, 0.2346], ["O", 0.8187, 0.443, 0.8285], ["O", 0.485, 0.9794, 0.3408], ["Zn", 0.0584, 0.7829, 0.5683], ["O", 0.3803, 0.3317, 0.7468], ["Ho", 0.5723, 0.7504, 0.5016], ["O", 0.0801, 0.9068, 0.3583], ["O", 0.5699, 0.0338, 0.5872], ["Ho", 0.4396, 0.6149, 0.6259], ["Zn", 0.2235, 0.1502, 0.7383], ["O", 0.9716, 0.2373, 0.4524], ["Zn", 0.1189, 0.3554, 0.4057], ["Ho", 0.1815, 0.6454, 0.7056], ["O", 0.5456, 0.5819, 0.3018], ["Zn", 0.9568, 0.633, 0.831], ["Zn", 0.7434, 0.7692, 0.3981], ["O", 0.3749, 0.5633, 0.8171], ["O", 0.8772, 0.9314, 0.4366], ["O", 0.34, 0.7625, 0.7681], ["Zn", 0.8532, 0.822, 0.5367], ["O", 0.2261, 0.014, 0.7857], ["O", 0.9627, 0.3759, 0.2571], ["Zn", 0.253, 0.0427, 0.5295], ["Zn", 0.3933, 0.5425, 0.3907], ["O", 0.6521, 0.6213, 0.7963], ["Ho", 0.0152, 0.0487, 0.6138], ["Zn", 0.7369, 0.5772, 0.7463], ["Zn", 0.1739, 0.3366, 0.6875], ["Zn", 0.4112, 0.9179, 0.4641], ["Ho", 0.8645, 0.3879, 0.739], ["Ho", 0.1643, 0.1329, 0.3567], ["O", 0.0269, 0.598, 0.4419], ["O", 0.1748, 0.1565, 0.5524], ["Zn", 0.9316, 0.7489, 0.3219], ["O", 0.7135, 0.6576, 0.5112], ["Zn", 0.398, 0.2211, 0.451], ["Ho", 0.4022, 0.9752, 0.7501], ["Ho", 0.959, 0.4196, 0.5004], ["O", 0.2894, 0.6841, 0.6277], ["Zn", 0.8782, 0.4851, 0.2622], ["O", 0.0479, 0.4409, 0.3597], ["Zn", 0.3613, 0.4371, 0.2905], ["O", 0.8645, 0.826, 0.2717], ["O", 0.6158, 0.7873, 0.5875], ["O", 0.9216, 0.8125, 0.606], ["Zn", 0.5257, 0.9472, 0.2693], ["O", 0.8694, 0.0017, 0.5445], ["O", 0.6275, 0.552, 0.6282], ["O", 0.2028, 0.9581, 0.2463], ["O", 0.8395, 0.8825, 0.7382], ["Ho", 0.6216, 0.2356, 0.533], ["O", 0.4353, 0.3306, 0.2497], ["O", 0.2486, 0.5184, 0.443], ["Zn", 0.2158, 0.3357, 0.5782], ["Zn", 0.635, 0.4886, 0.284], ["O", 0.8264, 0.2839, 0.5576], ["O", 0.7875, 0.2166, 0.6824], ["O", 0.1334, 0.443, 0.5518], ["H", 0.4433, 0.3643, 0.2149], ["H", 0.2765, 0.8252, 0.2355], ["H", 0.5956, 0.1813, 0.2265], ["H", 0.8193, 0.6574, 0.2314], ["H", 0.7507, 0.2372, 0.9277], ["H", 0.36, 0.3259, 0.8866], ["H", 0.2769, 0.0113, 0.9234], ["H", 0.7331, 0.409, 0.8457]]}, "definitions": "The barrier for holes is the channel's valence edge less the insulator's, and that for electrons is the insulator's conduction edge less the channel's. By our own rule, the glass's valence edge passes over one filled level for every 20 anions, which in oxides usually puts it 0.2 to 0.7 eV under the highest, and with nitrogen can put it further. Its conduction edge passes over up to as many empty levels that are spread over fewer than ten atoms.", "run_times": ["r²SCAN and HSE06 on the channel in our DFT code, 2 runs (3 to 12 atoms): 10 to 58 s each on 16 vCPUs (AMD EPYC).", "melt, quench and vibrations of the glass with PET-MAD, 6 runs (121 atoms): 2,553 to 4,402 s each on 4 vCPUs (AMD EPYC).", "r²SCAN relaxation of the glass in our DFT code, 6 runs (121 atoms): 184 to 1,174 s each on 16 vCPUs (AMD EPYC, Intel Xeon).", "levels of the glass in our DFT code, once with HSE06 and twice with dielectric-dependent PBE0, 6 runs (121 atoms): 358 to 782 s each on 16 vCPUs (AMD EPYC, Intel Xeon).", "melt and quench of the film with PET-MAD, 16 runs (155 atoms): 1,091 to 3,408 s each on 4 vCPUs (AMD EPYC, Intel Xeon).", "relaxation of the sheet on the film with PET-MAD and D3, 16 runs (191 atoms): 357 to 1,257 s each on 4 vCPUs (AMD EPYC).", "r²SCAN+rVV10 relaxation of the stack in our DFT code, 15 runs (191 atoms): 108 to 207 s each on 16 vCPUs (AMD EPYC, Intel Xeon).", "r²SCAN+rVV10 relaxation of the stack in our DFT code, with no result as it stopped with an error, 2 runs: 289 to 311 s each on 16 vCPUs (AMD EPYC)."]}